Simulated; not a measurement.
{"formula": "NaGeSe2", "space_group": "P2/m", "property": "refractive index and optical absorption", "method": {"name": "r²SCAN+rVV10 by independent particles, moved to HSE06's gap, without excitons, local fields, phonons or spin–orbit coupling", "program": "dft", "known_error": "In our tests on 54 crystals with direct gaps over 1.2 eV, it missed the refractive index measured below the gap by 3% on average, while Abbe numbers were about a quarter too high, and absorption near the edge was often only half the measured."}, "notes": ["The onsets share the error of HSE06's gap. In our tests on 150 semiconductors to which it gave 1 to 4 eV, HSE06 missed the measured gap by 0.3 eV on average, and was up to about 1 eV too narrow in ionic ones.", "Coordinates of k are in the reciprocal axes of the conventional cell."], "caution": "Some of these results are doubtful; see the notes after them.", "values": {"refractive_index_at_long_wavelengths": 2.44, "electronic_permittivity": 5.98, "refractive_index_at_589_nm": 2.65, "refractive_index_at_589_nm_by_polarisation": {"nearly perpendicular to the ab plane": 2.54, "along b": 2.63, "at 9° from a": 2.78}, "birefringence_at_long_wavelengths": 0.205, "birefringence_at_589_nm": 0.237, "abbe_number": null, "onset_of_direct_absorption_at_1_per_μm_eV": 1.58, "onset_above_band_gap_eV": 0.48, "onset_of_direct_absorption_at_10_per_μm_eV": 3.19, "direct_absorption_at_589_nm_per_μm": 3.4, "efficiency_of_an_ideal_solar_cell_0.5_μm_thick_by_direct_absorption_percent": 23.1}, "structure": {"cell": {"a": 6.935, "b": 3.798, "c": 8.382, "beta": 109.93}, "sites": [["Na", "1a", 0, 0, 0], ["Na", "1g", 0.5, 0, 0.5], ["Ge", "2n", 0.0401, 0.5, 0.6536], ["Se", "2m", 0.2713, 0, 0.7632], ["Se", "2n", 0.236, 0.5, 0.2563]], "relaxed_in": "r²SCAN+rVV10", "starting_structure": "a calculated one from the Alexandria database"}, "ground_state": {"method": "r²SCAN+rVV10", "program": "dft", "energy_above_hull_meV_per_atom": 10, "magnetic_order": "none"}, "notes_on_the_results": {"notes": ["Every transition is moved up by 0.54 eV, which makes the least direct gap 1.11 eV, as in HSE06. That is also its band gap, to within 0.02 eV.", "The transition across r²SCAN+rVV10's least direct gap, at the zone-boundary point k = (0, 0, 0.5), is forbidden or nearly so: its Kane energy 2|p|²/m is under 0.01 eV. The first transition at that point whose mean Kane energy is 1 eV or more lies 0.59 eV higher.", "Direct absorption that is under 1 per μm, but can still matter in a thick piece, begins at the least direct gap of 1.11 eV.", "Some polarisation reaches 1 per μm at 1.17 eV, and at 2.20 eV all of them do, a spread of 1.03 eV. The first polarisation lies along b and the last at 13° from a, 90° apart.", "Up to 8 eV, the mean ε₂, smoothed by 0.1 eV, has peaks of 7.1 at 4.5 eV and 8.2 at 5.6 eV.", "Light of 589 nm lies above the direct gap, so the index there is the real part of a complex one, which we haven't tested and which can change fast with the wavelength. The mean index rises by 0.0581 from 656 to 486 nm, for an Abbe number of 28.4, which doesn't count, since the crystal absorbs at or near those wavelengths.", "Sunlight (AM1.5G) offers 44.3 mA/cm² above the band gap of 1.10 eV, of which a film 500 nm thick on a mirror, with no reflection at its front, absorbs 31.5. With only the radiative loss of a perfect absorber with that gap, a film's efficiency would be 23.1%.", "The remaining notes are on the crystal's structure and ground state.", "The crystal lies 10 meV per atom above another structure of this formula, one built by analogy with a form of LiGeSe₂, in space group P-1.", "At its size, the gap in r²SCAN+rVV10 is typically 20 to 40% too narrow, by our tests, and can be under half the real one."]}, "run_times": {"this_property": ["HSE06 single point with band energies (8 atoms, 72 k-points, bands at 2 k-points): 24 s on 16 vCPUs (Intel Xeon).", "r²SCAN+rVV10 single point with independent-particle optics (8 atoms, 160 k-points, 80-point k-mesh for the optics, 93 bands, k·p interpolation between the k-points): 68 s on 4 vCPUs (Intel Xeon).", "r²SCAN+rVV10 single point with independent-particle optics (8 atoms, 160 k-points, 1 k-point for the optics, 13 empty bands): 41 s on 4 vCPUs (Intel Xeon).", "Together these used 14 vCPU-minutes."]}}